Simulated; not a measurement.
{"formula": "LaMg2GaSn", "space_group": "I4mm", "property": "Bader charges", "method": {"name": "r²SCAN, with Bader's analysis of the density", "program": "our DFT code", "known_error": "In our tests on over 100 crystals, our DFT code's and VASP's mean charges of an element differed by 0.01 e in the median, and by about 0.3 e at most, in perchlorates, where our DFT code's match a calculation with all the electrons."}, "notes": ["A Bader charge is not an oxidation state: in a salt it's usually smaller, and in an alloy it also counts how the atoms share the space.", "Our own script averages the atoms' charges, and gives any maximum of the density on a bond between two like atoms of a non-metal or metalloid to those atoms.", "Electrons between the atoms, as in an electride, count as an atom's unless the density has a maximum there.", "The values leave out spin–orbit coupling."], "values": {"mean_charges_e": {"La": 1.41, "Mg": 1.43, "Ga": -2.18, "Sn": -2.09}, "mean_basin_volumes_Å3": {"La": 26.1, "Mg": 7.9, "Ga": 38.2, "Sn": 43.5}}, "structure": {"cell": {"a": 4.516, "c": 12.128}, "sites": [["La", "2a", 0, 0, 0], ["Mg", "4b", 0, 0.5, 0.2394], ["Ga", "2a", 0, 0, 0.6109], ["Sn", "2a", 0, 0, 0.3919]], "relaxed_in": "r²SCAN", "starting_structure": "a calculated one from the Open Quantum Materials Database"}, "ground_state": {"method": "r²SCAN", "program": "our DFT code", "energy_above_hull_meV_per_atom": 20, "magnetic_order": "none"}, "run_times": {"this_property": ["Our DFT code, r²SCAN single point with Bader charges (5 atoms, 800 k-points): 20 s on 4 vCPUs (AMD EPYC)."]}}